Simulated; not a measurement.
{"formula": "Sc3MnRh4", "space_group": "P4/mmm", "property": "relaxed structure and formation energy", "method": {"name": "r²SCAN", "program": "dft", "known_error": "On magnetic metals in our tests, it missed measured formation enthalpies by 0.08 eV per atom and volumes by 2% on average. Its competing phases and elements may have used any of our builds. Put on one zero, their energies agreed within 0.13 meV per atom in nine of ten, but about one magnetic run in fifty ended in another state."}, "notes": ["A learned potential took the relaxation's first steps, and DFT finished it. No distortion of lower symmetry was looked for, except any that an order of spins or orbitals brings, so the crystal may be unstable against one.", "The hull is built from a list of measured and predicted phases of these elements, in the same method. Most of those were relaxed by a learned potential and then loosely by DFT, which in a few left the potential's cell as it was.", "In our tests the cohesive energies of 22 transition metals missed by 0.4 eV per atom on average, and a compound carries its elements' errors in proportion.", "The states at the Fermi level are averaged over about 0.1 eV.", "A label such as Sc1 counts that element's sites, in the structure's order.", "The formation energy is relative to hcp Sc (ferromagnetic in r²SCAN, unlike the real metal; the moments lower that metal by about 40 meV per Sc atom), antiferromagnetic δ-Mn (lower in r²SCAN than its usual form) and fcc Rh.", "r²SCAN can give a metal moments that are too large, or that the real one lacks, and can choose the wrong order."], "structure": {"cell": {"a": 3.183, "c": 12.568}, "sites": [["Sc", "1a", 0, 0, 0], ["Sc", "2g", 0, 0, 0.2589], ["Mn", "1b", 0, 0, 0.5], ["Rh", "2h", 0.5, 0.5, 0.1275], ["Rh", "2h", 0.5, 0.5, 0.3814]], "relaxed_in": "r²SCAN", "before_relaxation": {"source": "a calculated one from the Alexandria database", "space_group": "P4/mmm", "cell": {"a": 3.202, "c": 12.614}, "sites": [["Sc", "1a", 0, 0, 0], ["Sc", "2g", 0, 0, 0.2592], ["Mn", "1b", 0, 0, 0.5], ["Rh", "2h", 0.5, 0.5, 0.1278], ["Rh", "2h", 0.5, 0.5, 0.3823]]}}, "values": {"formation_energy_eV_per_atom": -0.921, "energy_above_hull_meV_per_atom": 26, "cohesive_energy_eV_per_atom": 5.56, "band_gap_eV": 0.0, "states_at_fermi_level_per_eV_per_atom": 0.25, "unenhanced_sommerfeld_coefficient_mJ_per_K2_per_mol_of_atoms": 0.58, "density_g_per_cm3": 7.84, "volume_Å3_per_atom": 15.91, "magnetic_order": "ferromagnetic", "kind_of_order_is_decided_in_this_method": true, "net_moment_μB_per_formula_unit": 4.64, "dimensions_of_bonding": 3, "is_polar": false, "nearest_neighbours_Å": {"Mn–Rh": 2.7, "Sc–Rh": 2.73}, "neighbours": {"Sc1": "8 Rh at 2.76 Å and 6 Sc (4 at 3.18 and 2 at 3.25 Å)", "Sc2": "8 Rh (4 at 2.73 and 4 at 2.79 Å), 1 Mn at 3.03 Å and 5 Sc (4 at 3.18 and 1 at 3.25 Å)", "Mn": "8 Rh at 2.70 Å, 2 Sc at 3.03 Å and 4 Mn at 3.18 Å", "Rh1": "8 Sc (4 at 2.76 and 4 at 2.79 Å) and 6 Rh (4 at 3.18, 1 at 3.19 and 1 at 3.21 Å)", "Rh2": "4 Mn at 2.70 Å, 4 Sc at 2.73 Å and 6 Rh (1 at 2.98, 4 at 3.18 and 1 at 3.19 Å)"}, "lowest_mixture_of_other_formulas": [{"formula": "Sc2MnRh3", "space_group": "P-3m1", "share_of_atoms": 0.75, "formation_energy_eV_per_atom": -0.905, "structure_is_by_analogy": true}, {"formula": "ScRh", "space_group": "Pm-3m", "share_of_atoms": 0.25, "formation_energy_eV_per_atom": -1.075, "structure_is_from": "the Materials Project"}], "energy_above_that_mixture_meV_per_atom": 26}, "notes_on_the_results": {"notes": ["Another structure of this formula, one built by analogy with a form of Sc₃Rh₄Ga, in space group R-3m, lies 23 meV per atom below the crystal. That structure has a formation energy of −0.945 eV per atom and 15.9 Å³ per atom, and is listed with 8 atoms in its primitive cell. On its own mesh of k-points, that structure's gap is zero in r²SCAN.", "Its electrons could fill whole bands, but these overlap the next by at least 1.68 eV."]}, "run_times": {"relaxation_and_ground_state": ["The learned potential PET-OMat, first guess at the structure, which DFT may not use (8 atoms): 12 s on 4 vCPUs (AMD EPYC).", "r²SCAN single point, 9 runs (spin-polarised): from 9 s (8 atoms, 72 k-points) to 33 s (16 atoms, 162 k-points, light settings) on 4 vCPUs (AMD EPYC), summing to 2.6 min.", "r²SCAN single point, 9 runs (spin-polarised): from 9 s (16 atoms, 196 k-points, light settings) to 54 s (32 atoms, 242 k-points) on 16 vCPUs (AMD EPYC), summing to 3.4 min.", "r²SCAN relaxation, 5 runs (spin-polarised): from 9 s (8 atoms, 288 k-points, 5 steps) to 81 s (32 atoms, 242 k-points, 4 steps) on 16 vCPUs (AMD EPYC), summing to 2.7 min.", "r²SCAN single point with band energies (8 atoms, 968 k-points, bands at 198 k-points, spin-polarised): 15 s on 16 vCPUs (AMD EPYC).", "Together these used 1.9 vCPU-hours."]}}